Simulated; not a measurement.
{"formula": "CuC4N10H10Cl2", "space_group": "P-1", "property": "refractive index and optical absorption", "method": {"name": "r²SCAN+rVV10 by independent particles, moved to HSE06's gap, without excitons, local fields, phonons or spin–orbit coupling", "program": "dft", "known_error": "We have no test on magnets, and in our tests on 54 other crystals with direct gaps over 1.2 eV, it missed the refractive index measured below the gap by 3% on average."}, "notes": ["The onsets share the error of HSE06's gap. In our tests on 44 magnetic insulators of 3d metals, HSE06 missed the measured gap, mostly an edge of absorption, by 0.7 eV on average, and was usually too wide.", "Coordinates of k are in the reciprocal axes of the conventional cell.", "The remaining notes are on the crystal's structure and ground state.", "r²SCAN binds monovalent Cu in halides too weakly against divalent Cu and the metal, by 0.3 to 0.5 eV for each Cu atom in our tests against measurement. So it makes the real CuCl, CuBr and CuI unstable, and halides with less Cu too stable.", "Without a U, the gap in r²SCAN+rVV10 of a compound with moments on an open d shell can be several times too narrow.", "r²SCAN+rVV10 can choose the wrong magnetic order, or give one to a crystal that really has none."], "caution": "Some of these results are doubtful; see the notes after them.", "values": {"refractive_index_at_long_wavelengths": 1.73, "electronic_permittivity": 3.0, "refractive_index_at_589_nm": 1.76, "refractive_index_at_589_nm_by_polarisation": {"at 44° from b": 1.61, "at 45° from a": 1.82, "at 11° from c": 1.84}, "birefringence_at_long_wavelengths": 0.217, "birefringence_at_589_nm": 0.227, "abbe_number": 35, "onset_of_direct_absorption_at_1_per_μm_eV": 3.49, "onset_above_band_gap_eV": 0.16, "onset_of_direct_absorption_at_10_per_μm_eV": 5.22, "direct_absorption_at_589_nm_per_μm": 0, "efficiency_of_an_ideal_solar_cell_0.5_μm_thick_by_direct_absorption_percent": 0.4}, "structure": {"cell": {"a": 5.086, "b": 6.175, "c": 8.884, "alpha": 101.04, "beta": 102.18, "gamma": 90.77}, "sites": [["Cu", "1a", 0, 0, 0], ["C", "2i", 0.3086, 0.7361, 0.5327], ["C", "2i", 0.4692, 0.7853, 0.1792], ["N", "2i", 0.156, 0.89, 0.3029], ["N", "2i", 0.2359, 0.8905, 0.1706], ["N", "2i", 0.3388, 0.7894, 0.385], ["N", "2i", 0.3856, 0.2409, 0.9348], ["N", "2i", 0.4605, 0.2796, 0.6838], ["H", "2i", 0.2273, 0.5661, 0.5108], ["H", "2i", 0.1705, 0.8486, 0.5802], ["H", "2i", 0.2502, 0.3602, 0.9242], ["H", "2i", 0.506, 0.7513, 0.6119], ["H", "2i", 0.4939, 0.7358, 0.9556], ["Cl", "2i", 0.0224, 0.6688, 0.8302]], "relaxed_in": "r²SCAN+rVV10", "starting_structure": "a measured one from the Crystallography Open Database"}, "ground_state": {"method": "r²SCAN+rVV10", "program": "dft", "energy_above_hull_meV_per_atom": 254, "magnetic_order": "ferromagnetic", "kind_of_order_is_decided_in_this_method": false}, "notes_on_the_results": {"notes": ["Every transition is moved up by 1.82 eV, which makes the least direct gap 3.34 eV, as in HSE06. That is also its band gap, to within 0.02 eV.", "The transition across r²SCAN+rVV10's least direct gap, at the zone-boundary point k = (0.5, 0, 0), is forbidden or nearly so: its Kane energy 2|p|²/m is under 0.01 eV. The first transition at that point whose mean Kane energy is 1 eV or more lies 1.94 eV higher.", "Some polarisation reaches 1 per μm at 3.45 eV, and each has done so by 4.41 eV. But they don't all reach it at once until 5.48 eV.", "Up to 10 eV, the mean ε₂, smoothed by 0.1 eV, has 5 peaks, of which the lowest in energy and the most prominent are 0.23 at 4.7 eV, 2.4 at 5.3 eV, 1.5 at 6.3 eV and 2.3 at 8.0 eV.", "The shift exceeds the gap that it corrects, so the strength of the absorption near the edge is uncertain. Where that absorption is strong, the index is uncertain too, even at long wavelengths. In a magnet one shift for all transitions is crude, and those within an ion's own shell, which colour many such crystals, are missing. Local fields, which are strong in a molecule or a molecular ion, would lower the index most along its bonds, and can halve the birefringence.", "The remaining notes are on the crystal's structure and ground state.", "Its volume ends 5% smaller than in the measured structure from which it began. The calculation leaves out thermal and zero-point expansion.", "The magnetic order is undecided, since the lowest states are too close to rank with confidence.", "The gap depends on the order: in r²SCAN+rVV10 and on the same k-points, another state, with opposed spins and no net moment, has a gap that is 0.07 eV wider."]}, "run_times": {"this_property": ["HSE06 single point with band energies (27 atoms, 30 k-points, bands at 6 k-points, spin-polarised): 33 s on 16 vCPUs (AMD EPYC).", "r²SCAN+rVV10 single point with independent-particle optics (27 atoms, 160 k-points, 80-point k-mesh for the optics, 121 bands, k·p interpolation between the k-points, spin-polarised): 41 s on 16 vCPUs (AMD EPYC).", "r²SCAN+rVV10 single point with independent-particle optics (27 atoms, 160 k-points, 1 k-point for the optics, 36 empty bands, spin-polarised): 49 s on 16 vCPUs (AMD EPYC).", "Together these used 33 vCPU-minutes."]}}